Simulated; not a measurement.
{"formula": "YNiSb", "space_group": "F-43m", "property": "point defect", "of": {"defect": "Ge on Sb's site"}, "method": {"name": "r²SCAN supercell at one k-point, searched from several starting structures in PBEsol, corrected for its size, and set against HSE06's band edges", "program": "VASP 6.6.1, with our DFT code for the band edges and the permittivity, and pydefect 0.10.1 for the correction", "known_error": "Twenty-four acceptors' levels were 0.26 eV from measured ones on average, and mostly too deep; formation energies were 0.5 eV off for Schottky and Frenkel pairs, nearly all in halides, and a like calculation of neutral oxygen vacancies was 0.8 eV off."}, "notes": ["Charges from +1 to −1 were calculated, in a supercell of 48 atoms whose images lie 11.0 Å apart. There, at one mean-value k-point, away from Γ, VASP relaxed eight defect structures with PBEsol, and then, with r²SCAN, the best at each charge that the defect held. A relaxation stops, often at its first step in the second functional, once it is predicted to gain under 4 meV more in the first or 8 meV in the second, and that gain is counted. One that runs out of steps may have up to 50 meV left. The size correction (after Kumagai and Oba) uses a static permittivity of 19.7.", "This method can miss carriers that trap themselves on low-spin Co in its oxides, so it may miss one on Ni here, and a shallow level may in truth be deep.", "Only the nearest neighbours are listed, so longer bonds may be left out."], "caution": "The crystal's structure or ground state is in some doubt; see the notes after the results.", "structure": {"cell": {"a": 6.33}, "sites": [["Y", "4a", 0, 0, 0], ["Ni", "4c", 0.25, 0.25, 0.25], ["Sb", "4b", 0.5, 0.5, 0.5]], "relaxed_in": "r²SCAN", "starting_structure": "a measured one from the Crystallography Open Database"}, "values": {"host_band_gap_eV": 0.44, "stable_charges": [0, -1], "transition_levels": [{"charges": "0/-1", "above_valence_band_eV": 0.02, "below_conduction_band_eV": 0.42, "kind": "shallow acceptor"}], "formation_energy_with_fermi_level_at_valence_band_top_eV": {"0": 0.53, "-1": 0.55}, "formation_energy_with_fermi_level_in_mid_gap_eV": 0.33, "growth_for_these_energies": {"favours_the_defect": "most", "chemical_potentials_from_elements_at_0_K_eV": {"Ge": -0.92, "Sb": -1.4}, "in_equilibrium_with": ["solid YNiGe from the Materials Project"]}}, "ground_state": {"method": "r²SCAN", "program": "our DFT code", "energy_above_hull_meV_per_atom": 0, "magnetic_order": "none"}, "notes_on_the_results": {"notes": ["Aligned by the mean electrostatic potential, HSE06's valence-band top lies 0.12 eV below r²SCAN's, and its conduction-band bottom 0.06 eV below r²SCAN's, whose gap is 0.38 eV with the supercell's settings. These values leave out spin–orbit coupling, which narrows the ground state's gap by 0.04 eV. Unless it is said below, a deep level stays put while those edges move, so its depth changes by that edge's shift.", "The level (0/−1) is shallow: no deeper state of its hole was found by a search that began in PBEsol, and a hydrogen-like model with a calculated band mass of 0.49 free-electron masses binds it by roughly 0.017 eV.", "At a charge of −1, it has 4 Ni at 2.73 Å and 6 Y at 3.09 Å, where Sb had 4 Ni at 2.74 Å and 6 Y at 3.17 Å.", "The remaining notes are on the crystal's structure and ground state.", "Without spin–orbit coupling, a narrow gap in r²SCAN of a compound of Sb, Te, Hg or Tl can be too wide as well as too narrow."]}, "run_times": {"this_property": ["Our DFT code, r²SCAN single point (3 atoms, 5×5×5 k-mesh): 6 s on 4 vCPUs (AMD EPYC).", "Our DFT code, HSE06 single point with band energies (3 atoms, 6×6×6 k-mesh, bands at 1 k-point): 15 s on 16 vCPUs (AMD EPYC).", "Our DFT code, r²SCAN single point with band energies (3 atoms, 7×7×7 k-mesh, bands at 4 k-points): 5 s on 4 vCPUs (AMD EPYC).", "Our DFT code, r²SCAN DFPT Γ-point phonons, permittivity and Born charges with their ground state (3 atoms, 7×7×7 k-mesh, further k-points of its own for the field's response): 22 s on 4 vCPUs (AMD EPYC).", "pydefect, finite-size charge corrections, 7 runs: 2 to 3 s each on 4 vCPUs (AMD EPYC), summing to 18 s.", "Its runs, timed or not, include those on the perfect crystal, and any on an element, but not those behind its hull of competing phases."]}}